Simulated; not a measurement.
{"material": "amorphous Ti₅₃Ta₃₀Nb₁₁Si₆ oxide", "nominal_atomic_percent": {"Nb": 3.43, "O": 68.8, "Si": 1.87, "Ta": 9.36, "Ti": 16.54}, "how_its_cells_were_made": "The learned potential PET-MAD-S 1.6 cooled 6 melts of about 98 atoms (starting temperature 3600 to 4300 K) at 79 to 95 K/ps, with its pressure corrected to DFT's, to 45% of their starting temperature, and then to 300 K in a few ps. VASP, in r²SCAN+rVV10 without spin, then relaxed each glass's atoms and volume at 0 K. Springs kept the hot anions from pairing. So fast a quench leaves more disorder than a real glass has, and the composition may really crystallise or unmix.", "cells": 6, "density": {"method": "The volume that VASP's r²SCAN+rVV10 gave after the learned potential's quench.", "known_error": "It was 4% from the measured density (root mean square) in 45 oxide glasses and dense films.", "g_per_cm3": 5.33}, "thermal_conductivity": {"method": "Calculated by the harmonic theory of Allen and Feldman, in r²SCAN+rVV10 without spin, by our plane-wave PAW DFT code. That relaxed each cell's atoms again at its volume, to 0.003 eV/Å, and found its force constants by perturbation theory, at 500 eV and Γ. They were interpolated to 4×4×4 wavevectors, with the long-ranged forces of the Born charges. A mode's diffusivity sums its couplings to the others by the heat flux, and we gave that sum's delta function a Gaussian's standard deviation of 1.2 to 1.3 meV, which is four spacings of the lower half of the modes. The modes have Bose–Einstein statistics, and the structure is frozen at every temperature. Anharmonicity, the long free paths of sound waves, any electrons' heat and a film's interfaces are left out.", "known_error": "It usually reads low, and it failed its check on films. For about 55 bulk oxide glasses at room temperature, it gave a median 0.8 of the measured value, and 0.65 to 1.1 for eight in ten. About a quarter of those were measured as diffusivities, which we multiplied by our own heat capacities. For 19 oxide and nitride films the median was 0.8 too, but that range was 0.5 to 1.6, and it predicted the changes between one laboratory's films no better than assuming none. In–Zn and In–Ga–Zn oxides read 0.45 to 0.75, and no oxide of Hf or Zr could be checked. Other temperatures are nearly unchecked, and the cold values can be much lower still, as Si₃N₄'s was at 100 K.", "numerical_tests": "In tests on three to fourteen oxide cells each, other k-points, a higher cutoff or HSE06 moved the value at 300 K by under 2%. Twice the atoms moved Al₂O₃'s by 2%, and SiO₂'s by −1 ± 8%. VASP's force constants, with our own sum, agreed within 3% in two cells.", "cautions": ["Some of these results are doubtful; see the notes after them."], "at_300_k_w_per_m_k": 0.876, "its_standard_error_over_the_cells": 0.02, "by_cell_at_300_k_w_per_m_k": {"1": 0.91, "2": 0.875, "3": 0.933, "4": 0.779, "5": 0.841, "6": 0.92}, "thermal_diffusivity_at_300_k_mm2_per_s": 0.363, "by_temperature_w_per_m_k": {"100 K": 0.406, "150 K": 0.58, "200 K": 0.71, "250 K": 0.806, "300 K": 0.876, "400 K": 0.968, "500 K": 1.02, "600 K": 1.05}, "notes_on_the_results": {"cautions": ["In cell 2, some interpolated modes away from Γ are imaginary, and are left out."]}}, "minimum_thermal_conductivity": {"method": "Cahill and Pohl's formula, for comparison, with the speeds of sound from Voigt's averages of VASP's r²SCAN+rVV10 elastic constants. For those a learned potential proposed how the ions follow a strain.", "known_error": "For about 75 oxides and nitrides, the value at 300 K was a median 1.0 times the measured one, and 0.7 to 1.6 for eight in ten. Such cells' Young's moduli average about a fifth under the measured ones, so the speeds are probably a tenth low.", "longitudinal_and_transverse_speeds_km_per_s": [5.05, 2.69], "at_300_k_w_per_m_k": 0.97, "at_high_temperature_w_per_m_k": 1.1}, "thermodynamics": {"method": "Our harmonic sums over the same r²SCAN+rVV10 modes of our DFT code, at constant volume.", "known_error": "They weren't checked against measurements. They leave out anharmonicity, expansion, the glass transition and the configurational entropy.", "heat_capacity_j_per_g_k": {"100 K": 0.174, "150 K": 0.271, "200 K": 0.349, "250 K": 0.409, "300 K": 0.453, "400 K": 0.513, "500 K": 0.547, "600 K": 0.569}, "vibrational_entropy_at_300_k_j_per_k_and_mole_of_atoms": 18.0, "zero_point_energy_mev_per_atom": 75.4}, "vibrations": {"method": "Our sums over the same harmonic r²SCAN+rVV10 modes and Allen–Feldman diffusivities of our DFT code, with the cells pooled. A participation ratio is 1 where all atoms share a mode's energy equally.", "known_error": "They weren't checked against measurements. In four cells of various glasses, VASP's wavenumbers agreed within about 5 cm⁻¹ (root mean square). So small a cell describes the lowest band poorly, and overstates a localised mode's participation ratio.", "columns": ["per cent of the modes", "their mean diffusivity in mm²/s", "per cent of the conductivity at 300 K", "their mean participation ratio at Γ", "per cent of the infrared intensity at Γ, by the Born charges of every cell"], "by_wavenumber_per_cm": {"0 to 100": [7.4, 0.617, 17.2, 0.24, 0.7], "100 to 200": [15.5, 0.409, 23.1, 0.38, 4.5], "200 to 300": [17.1, 0.365, 21.2, 0.44, 12.5], "300 to 400": [14.8, 0.324, 14.6, 0.42, 16.3], "400 to 500": [13.3, 0.275, 9.7, 0.37, 17.6], "500 to 600": [10.6, 0.258, 6.0, 0.3, 18.9], "600 to 700": [8.5, 0.255, 3.9, 0.28, 14.7], "700 to 800": [4.2, 0.301, 1.8, 0.25, 5.1], "800 to 900": [4.2, 0.36, 1.7, 0.21, 4.9], "900 to 1000": [3.5, 0.232, 0.7, 0.13, 3.5], "1000 to 1100": [0.9, 0.103, 0.1, 0.05, 1.3]}}, "dielectric_response": {"method": "Perturbation theory in r²SCAN+rVV10 by our DFT code, on a shifted 2×2×2 mesh, with the ions' part from the harmonic modes at Γ. One soft mode can dominate that part in a cell, so these are medians over every cell.", "known_error": "These weren't themselves checked against measurements. In 356 oxide cells both constants were a median 2% above those of a method in VASP, whose static constant erred by about 25% against measured oxides. That one was 1.6 to 1.8 times too high for five of nine films with much La or Zr, and only 0.4 to 0.6 of the four highest measured constants, those of Nb₂O₅, SrTa₂O₆, LaLuO₃ and a bismuth borate.", "electronic_dielectric_constant": 4.91, "static_dielectric_constant": 23.2, "mean_born_charges_e": {"Nb": 6.58, "O": -2.55, "Si": 4.12, "Ta": 6.29, "Ti": 5.14}}, "run_times": ["r²SCAN+rVV10 relaxation, perturbation theory with a field and Allen–Feldman sums in our DFT code, 6 runs (96 to 103 atoms): 494 to 551 s each on 16 vCPUs (AMD EPYC)."]}